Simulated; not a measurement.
{"step": "Si2H6* → 2 SiH3*", "covered_by": "Si*, 12 in the cell, or 7.6 a nm²", "face": "IrSi(011)", "about": "Part of a network of reactions for the thermal atomic layer deposition of IrSi on itself. The slab was cut from the crystal at rev-vdW-DF2's lattice (a = 5.556, b = 3.295, c = 6.265 Å), and is 7.4 Å thick, with its lowest 50% of atoms held and Si outermost. In rev-vdW-DF2 it had the lowest surface energy, by only 1 to 3%, of 38 endings of 9 low-index faces that aren't polar, each in its smallest cell, at chemical potentials midway between those of the film's equilibria with its two neighbouring solids. In rev-vdW-DF2's tests of this slab with Cl, CO and an adatom, a finer k-mesh than the energies' moved an energy of adsorption by up to 0.03 eV (1.6%), and more held layers by 0.07 eV (4.1%), where the percentages are of those energies' mean size.", "method": "Plane-wave PAW DFT in our DFT code. rev-vdW-DF2 made the structures and vibrations, from starts that learned potentials proposed, and r²SCAN+rVV10, optB88-vdW and RPBE are single points on those structures. optB88-vdW is close kin to rev-vdW-DF2, so their agreement shows little. RPBE has no dispersion, so it binds large fragments too weakly, to the slab and to each other. A star marks what is adsorbed. Energies are electronic, with no zero-point energy unless they say so. PET-MAD ran with D3 dispersion. The slab is Ir48Si48, with its lowest 48 atoms held, in a cell of 1.57 nm² by 27.5 Å, with a dipole correction. Its k-mesh is 2×2 shifted for structures and 2×2 shifted for energies, which are extrapolated from a Gaussian smearing of 0.2 eV. Each energy had a search for lower electronic states. rev-vdW-DF2's also tested for a magnet, and the other methods have spin only where it found one. In a bond or a structure the slab's atoms are marked (s) and the layer's (l), and z is from the slab's highest atom under the layer alone. Atoms count as bonded within 1.22 times the sum of their covalent radii plus 0.1 Å, and hollows of different stacking aren't told apart. Wavenumbers are with the slab held still, so by the reduced mass the stretch of a bond to one of its atoms is too low, by up to about half where that atom is much the lighter. The layer is held still too, so the stretch of a heavy atom's bond to one of its light atoms can be several times too low. The layer serves as the surface. Its atoms stay near their places in the lowest arrangement found in which all touch the slab, and none of the slab's moves by over about 1.8 Å. Each energy is taken against that layer alone. Whatever the equation names is added to the whole layer. Whether such a layer would form, or last at a process's temperature, isn't tested here. Each reactant and product is at its lowest found, in a cell of its own with the whole layer. But Si2H6* was sought by landing the free molecule, so a lower form may lie behind a barrier. A path may pass through such a form, and the values still count from the given one.", "the_layer_alone_in_rev-vdW-DF2": {"copies_by_their_bonds": {"Si to 2 Ir and 1 Si": 8, "Si to 2 Ir": 4}, "contacts_of_bonding_length_between_copies": {"Si–Si": 12}}, "search": "The learned potential PET-MAD began 18 scans and 40 guesses with the bonds half made, and refined the lowest. DFT tried 3 of its lowest paths, and a lower one may exist. Moves between sites are taken to be faster than the step.", "known_errors": ["Against 15 barriers of small molecules on Ru, Rh, Ir and NiAl, derived from measurements (three are those of functionals that match molecular beams, one of them RPBE), the mean absolute error was 0.41 eV (46% of the mean size) in rev-vdW-DF2, 0.50 (55%) in r²SCAN+rVV10, 0.35 (39%) in optB88-vdW and 0.16 (18%) in RPBE. On average rev-vdW-DF2 put the 7 from the gas 0.56 eV (77%) too low, the 5 splittings on the surface 0.29 eV (31%) too low and the 3 recombinations 0.28 eV (22%) too high. In rev-vdW-DF2, 29 differences between them of over 0.2 eV (0.87 on average) were 58% off, and 86% had the right sign. So rev-vdW-DF2 missed our pass mark (0.2 eV and 25%, with differences under 50% off and 85% right in sign). RPBE met it. Trends between faces are barely tested. No measured case had a halogen, a precursor or a large ligand, or was on Mo or a silicide.", "That check is of clean faces. Among spectators only two values were checked, water's binding among O on Ru and CO's barrier to burning among O on Rh (with 0.44 of a layer, against the measured 0.5), and the mean absolute error was 0.18 eV (20% of the mean size) in rev-vdW-DF2, 0.33 (37%) in r²SCAN+rVV10, 0.18 (21%) in optB88-vdW and 0.27 (30%) in RPBE. These are too few for a pass.", "A lower arrangement may exist. A fragment that is no step's reactant has seldom had such a start.", "Of 161 random states and tops on covered faces, a search twice as long from another seed found one lower by over 0.1 eV for 29 (18%), by 1.12 eV at most, and only a higher one for 25. It found one for 1 of the 2 that had none.", "In 14 random cases with no spin in the narrower cells, VASP's r²SCAN+rVV10 gave the saddles' heights over their two ends within 0.008 eV of this program's on average (1.0% of their mean size), and 0.04 eV at worst."], "outcome": "The top is a saddle that was converged on DFT's forces, with a negative curvature along its mode. DFT relaxations from its two sides gave the structures before and after it. Those could stop at 0.05 eV/Å, so either may be a shelf and no true minimum.", "top_above_the_reactants_eV": {"covered": {"rev-vdW-DF2": 0.71, "r²SCAN+rVV10": 0.67, "optB88-vdW": 0.81, "RPBE": 0.74, "range": "0.14 eV, 19% of their mean size (0.14 eV without RPBE)"}}, "top_above_the_free_molecule_eV": {"covered": {"rev-vdW-DF2": 0.26, "r²SCAN+rVV10": 0.22, "optB88-vdW": 0.3, "RPBE": 0.98, "range": "0.76 eV, 173% of their mean size (0.08 eV without RPBE)", "signs": "agree"}}, "top_above_the_products_eV": {"covered": {"rev-vdW-DF2": 1.76, "r²SCAN+rVV10": 2.01, "optB88-vdW": 1.87, "RPBE": 1.8, "range": "0.25 eV, 13% of their mean size (0.25 eV without RPBE)"}}, "reaction_energy_eV": {"covered": {"rev-vdW-DF2": -1.05, "r²SCAN+rVV10": -1.34, "optB88-vdW": -1.06, "RPBE": -1.06, "range": "0.29 eV, 26% of their mean size (0.29 eV without RPBE)", "signs": "agree"}, "clean": {"rev-vdW-DF2": -2.52, "r²SCAN+rVV10": -2.95, "optB88-vdW": -2.22, "RPBE": -2.23}}, "rates": {"about": "By transition-state theory, at kT/h over the highest in free energy of the top and the two sides, with no tunnelling, diffusion or count of equivalent paths. Where two fragments meet, a constant is per site, and is to be multiplied by both coverages. The adsorbate's atoms vibrate harmonically on a rigid slab, with imaginary modes and those under 50 cm⁻¹ raised to that, which understates the entropy of what is loosely bound. They leave out the layer's own vibrations and the entropy of its arrangements.", "°C": [200, 300, 400], "forward": {"rev-vdW-DF2_zero_point_change_to_the_top_eV": -0.03, "rev-vdW-DF2_prefactor_over_the_top_at_300_°C_per_s": "4.0e+11", "log10_rate_constant_per_s": {"rev-vdW-DF2": [4.3, 5.6, 6.5], "r²SCAN+rVV10": [4.7, 5.9, 6.7], "optB88-vdW": [3.3, 4.7, 5.8], "RPBE": [4.0, 5.3, 6.3], "range": [1.4, 1.2, 0.9], "range_without_RPBE": [1.4, 1.2, 0.9]}}, "backward": {"rev-vdW-DF2_zero_point_change_to_the_top_eV": -0.04, "rev-vdW-DF2_prefactor_over_the_top_at_300_°C_per_s": "2.1e+12", "log10_rate_constant_per_s": {"rev-vdW-DF2": [-6.1, -2.8, -0.6], "r²SCAN+rVV10": [-8.7, -5.0, -2.4], "optB88-vdW": [-7.2, -3.8, -1.4], "RPBE": [-6.4, -3.1, -0.8], "range": [2.6, 2.2, 1.8], "range_without_RPBE": [2.6, 2.2, 1.8]}}, "from_the_gas": {"about": "Of an ideal gas that is trapped at every collision, and then either leaves or takes this step, on 15 sites a nm².", "collisions_per_site_and_s_at_10_Pa": [10000.0, 9300.0, 8600.0], "log10_chance_per_collision": {"rev-vdW-DF2": [-6.7, -6.1, -5.6], "r²SCAN+rVV10": [-6.3, -5.8, -5.3], "optB88-vdW": [-7.1, -6.4, -5.9], "RPBE": [-14.4, -12.4, -11.0], "range": [8.1, 6.6, 5.7], "range_without_RPBE": [0.8, 0.6, 0.6]}}}, "in_rev-vdW-DF2": {"apart": {"Si2H6*": "no bond to the slab", "SiH3*": "Si to 1 Si"}, "along_the_path": {"before": {"eV_against_the_top_on_the_structures_mesh": -0.69, "parting_Si1–Si5_Å": 2.35, "bonded": "no bond to the slab"}, "top": {"eV_against_the_top_on_the_structures_mesh": 0.0, "parting_Si1–Si5_Å": 2.47, "bonded": "Si to 1 Si (×2)"}, "after": {"eV_against_the_top_on_the_structures_mesh": -1.44, "parting_Si1–Si5_Å": 3.82, "bonded": "Si to 1 Si (×2)"}}, "at_the_top": {"bonds_to_the_slab_Å": {"Si1–Si(l)": [2.62], "Si5–Si(l)": [2.75]}, "own_bonds_Å": {"Si1–H2": 1.51, "Si1–H3": 1.5, "Si1–H4": 1.52, "Si1–Si5": 2.47, "Si5–H6": 1.5, "Si5–H7": 1.51, "Si5–H8": 1.49}, "bader_charge_e": -0.0, "bader_charges_e": {"Si1": 1.92, "H2": -0.63, "H3": -0.64, "H4": -0.62, "Si5": 1.85, "H6": -0.64, "H7": -0.61, "H8": -0.63}, "work_function_eV": {"the_layer_alone": 4.72, "with_it": 4.75}, "wavenumbers_cm-1": "159i 62 67 92 144 242 278 316 372 433 479 528 783 810 870 889 922 954 1955 2035 2044 2092 2102 2154", "structure_Å": "Si1 0.00 0.00 3.40; H2 -1.21 -0.24 2.54; H3 0.05 1.37 4.00; H4 -0.30 -0.88 4.60; Si5 2.10 -1.29 3.45; H6 3.21 -1.20 2.45; H7 2.47 -0.30 4.53; H8 2.04 -2.62 4.13; Si(l) 0.88 0.80 1.06; Si(l) 0.69 -2.15 1.25"}}, "notes": ["Si2H6* is bound differently on the clean face (H to 1 Ir), so the two faces' values are of unlike states.", "Si2H6* is taken as it lands from the gas, with no full bond from its Si to the slab. A form with one may be much lower, and may be the one in which it lands on another face.", "The clean face's top is no saddle.", "In RPBE the reactant lies above the free molecule at this structure, so barriers and rates from that state mean little there."], "doubts": ["Some of these results are doubtful; see the notes after them."], "notes_on_the_results": {"doubts": ["In rev-vdW-DF2 3 of 5 starts of Si2H6* on the clean face didn't stay as they were. The lowest of those became SiH2SiH2* + 2 H*, 1.15 eV below the given state, which may be short-lived.", "On PET-MAD 13 of 40 starts of Si2H6* on the clean face broke up, so it may split as it lands. Its state is only the lowest that stayed whole.", "In rev-vdW-DF2 2 of 5 starts of SiH3* on the clean face didn't stay as they were. The lowest of those became SiH2* + H*, 0.30 eV below the given state, which may be short-lived."]}, "run_times": ["a search for a fragment's layers with the learned potential PET-MAD (132 atoms): 5,184 s on 16 vCPUs (AMD EPYC).", "anneals by molecular dynamics, and relaxations with a learned potential, and not DFT (108 atoms): 85 s on one shared H100.", "relaxations with a learned potential, and not DFT (108 atoms): 2 s on one shared H100.", "rev-vdW-DF2 relaxation of a slab in our DFT code, 5 runs (108 atoms): 117 to 215 s each on 16 vCPUs (AMD EPYC, Intel Xeon).", "rev-vdW-DF2 single point on a slab in our DFT code, with a search for lower electronic states, 4 runs (108 to 116 atoms): 28 to 1,047 s each on 16 vCPUs (AMD EPYC, Intel Xeon).", "a search for a fragment's poses with the learned potential PET-MAD (116 atoms): 251 s on 16 vCPUs (AMD EPYC).", "a search for a step's saddles with the learned potential PET-MAD (116 atoms): 2,067 s on 16 vCPUs (Intel Xeon).", "rev-vdW-DF2 search for a saddle and its ends in our DFT code, with the learned potential PET-MAD choosing the steps (116 atoms): 1,297 s on 16 vCPUs (AMD EPYC).", "r²SCAN+rVV10 single point on a slab in our DFT code, with a search for lower electronic states, 2 runs (108 to 116 atoms): 169 to 174 s each on 16 vCPUs (AMD EPYC).", "optB88-vdW single point on a slab in our DFT code, with a search for lower electronic states, 2 runs (108 to 116 atoms): 43 to 82 s each on 16 vCPUs (AMD EPYC, Intel Xeon).", "RPBE single point on a slab in our DFT code, with a search for lower electronic states, 2 runs (108 to 116 atoms): 29 to 61 s each on 16 vCPUs (AMD EPYC, Intel Xeon).", "rev-vdW-DF2 force constants of an adsorbate by finite differences in our DFT code, 2 runs (116 atoms): 482 to 686 s each on 16 vCPUs (AMD EPYC, Intel Xeon)."]}